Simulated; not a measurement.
{"formula": "Zr4RuCu", "space_group": "P4/mmm", "property": "relaxed structure and formation energy", "method": {"name": "r²SCAN", "program": "dft", "known_error": "On alloys and other crystals with few anions or none in our tests, it missed measured formation enthalpies by 0.05 eV per atom and volumes by 1.5% on average. Its competing phases and elements may have used any of our builds. Put on one zero, their energies agreed within 0.13 meV per atom in nine of ten, but about one magnetic run in fifty ended in another state."}, "notes": ["A learned potential took the relaxation's first steps, and DFT finished it. No distortion of lower symmetry was looked for, except any that an order of spins or orbitals brings, so the crystal may be unstable against one.", "The hull is built from a list of measured and predicted phases of these elements, in the same method. Most of those were relaxed by a learned potential and then loosely by DFT, which in a few left the potential's cell as it was.", "In our tests the cohesive energies of 22 transition metals missed by 0.4 eV per atom on average, and a compound carries its elements' errors in proportion.", "The states at the Fermi level are averaged over about 0.1 eV.", "A label such as Zr1 counts that element's sites, in the structure's order.", "The formation energy is relative to ω-Zr (lower in r²SCAN than its usual form), hcp Ru and fcc Cu.", "Our list of phases has no other structure of this formula, so none was compared."], "values": {"formation_energy_eV_per_atom": -0.276, "energy_above_hull_meV_per_atom": 28, "cohesive_energy_eV_per_atom": 5.77, "band_gap_eV": 0.0, "states_at_fermi_level_per_eV_per_atom": 0.63, "unenhanced_sommerfeld_coefficient_mJ_per_K2_per_mol_of_atoms": 1.47, "density_g_per_cm3": 7.6, "volume_Å3_per_atom": 19.29, "magnetic_order": "none", "dimensions_of_bonding": 3, "is_polar": false, "nearest_neighbours_Å": {"Zr–Ru": 2.82, "Zr–Cu": 2.87}, "neighbours": {"Zr1": "4 Cu at 2.87 Å and 9 Zr (4 at 3.13, 4 at 3.25 and 1 at 3.44 Å)", "Zr2": "4 Ru at 2.82 Å and 9 Zr (4 at 3.13, 4 at 3.25 and 1 at 3.26 Å)", "Ru": "8 Zr at 2.82 Å and 4 Ru at 3.25 Å", "Cu": "8 Zr at 2.87 Å and 4 Cu at 3.25 Å"}, "lowest_mixture_of_other_formulas": [{"formula": "Zr2Cu", "space_group": "I4/mmm", "share_of_atoms": 0.5, "formation_energy_eV_per_atom": -0.128, "structure_is_from": "the Materials Project"}, {"formula": "ZrRu", "space_group": "Pm-3m", "share_of_atoms": 0.333, "formation_energy_eV_per_atom": -0.72, "structure_is_from": "the Materials Project"}, {"formula": "Zr", "share_of_atoms": 0.167}], "energy_above_that_mixture_meV_per_atom": 28}, "structure": {"cell": {"a": 3.255, "c": 10.922}, "sites": [["Zr", "2g", 0, 0, 0.3427], ["Zr", "2h", 0.5, 0.5, 0.149], ["Ru", "1a", 0, 0, 0], ["Cu", "1d", 0.5, 0.5, 0.5]], "relaxed_in": "r²SCAN", "before_relaxation": {"source": "a calculated one from the Alexandria database", "space_group": "P4/mmm", "cell": {"a": 3.266, "c": 10.997}, "sites": [["Zr", "2g", 0, 0, 0.3414], ["Zr", "2h", 0.5, 0.5, 0.1493], ["Ru", "1a", 0, 0, 0], ["Cu", "1d", 0.5, 0.5, 0.5]]}}, "notes_on_the_results": {"notes": ["No lower state came from starting with parallel spins."]}, "run_times": {"relaxation_and_ground_state": ["The learned potential PET-MAD, first guess at the structure, which DFT may not use (6 atoms): 10 s on 4 vCPUs (AMD EPYC).", "r²SCAN single point, 5 runs (6 atoms): from 8 s to 18 s (both of those: 288 k-points, spin-polarised, light settings) on 4 vCPUs, summing to 53 s.", "r²SCAN relaxation (6 atoms, 324 k-points, 5 steps): 20 s on 4 vCPUs (Intel Xeon).", "r²SCAN single point with band energies (6 atoms, 392 k-points, bands at 198 k-points): 14 s on 4 vCPUs (AMD EPYC).", "Together these used 6.5 vCPU-minutes."]}}